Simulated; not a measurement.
{"formula": "La5Mg4Sn", "space_group": "P4/mmm", "property": "magnetic ground state among collinear orders", "method": {"name": "r²SCAN", "program": "dft", "known_error": "On metals with no moment on V to Ni or in an f shell in our tests, it told rightly whether a magnet has a net moment or is an antiferromagnet in 4 of 7, gave moments to 7 of 18 that have no magnetic order, and made weak magnets' moments several times too large. Its competing phases and elements may have used any of our builds. Put on one zero, their energies agreed within 0.13 meV per atom in nine of ten, but about one magnetic run in fifty ended in another state."}, "notes": ["The moments are spins alone, and a site's is that within a sphere whose radius is about 0.4 of its atom's shortest bond.", "A label such as La1 counts that element's sites, in the structure's order.", "The values with spin–orbit coupling rest on a further run, with no atom moved and the spins started along c. All the others leave it out.", "The polarisation is averaged over about 0.1 eV."], "caution": "Some of these results are doubtful; see the notes after them.", "values": {"magnetic_order": "ferrimagnetic", "kind_of_order_is_decided_in_this_method": false, "net_moment_μB_per_formula_unit": 0.25, "magnetisation_T": 0.009, "site_moments_μB": {"La1": 0.09, "La2": -0.07, "La3": 0.08}, "spin_polarisation_at_fermi_level_percent": 2, "with_spin_orbit": {"net_spin_moment_μB_per_formula_unit": 0.18}, "without_it_on_the_same_k_points": {"net_spin_moment_μB_per_formula_unit": 0.18}, "list_of_orders": [{"order": "weak moments", "energy_meV_per_magnetic_atom": 0}, {"order": "no moments", "energy_meV_per_magnetic_atom": 1.4}]}, "structure": {"cell": {"a": 4.012, "c": 19.579}, "sites": [["La", "1a", 0, 0, 0], ["La", "2g", 0, 0, 0.2034], ["La", "2g", 0, 0, 0.4042], ["Mg", "2h", 0.5, 0.5, 0.1018], ["Mg", "2h", 0.5, 0.5, 0.2998], ["Sn", "1d", 0.5, 0.5, 0.5]], "relaxed_in": "r²SCAN", "starting_structure": "a calculated one from the Alexandria database"}, "ground_state": {"method": "r²SCAN", "program": "dft", "energy_above_hull_meV_per_atom": 58}, "notes_on_the_results": {"notes": ["A second start reached a lower form with another magnetic state, so the kind of order isn't decided.", "By their coarse meshes of k-points, the list's energies can be several meV off.", "In a separate calculation of its elastic constants at 0 K, a strain lowered the structure's energy, so it came out mechanically unstable. These values are for it undistorted.", "Started from a learned potential's guess instead, DFT relaxes the crystal into another form, with space group P4/mmm and 31.53 Å³ per atom, which is 5 meV per atom lower. That form has no moments.", "The magnetic order is undecided, since the lowest states are too close to rank with confidence. The values are for one of them. Spins are parallel out to 3.75 Å, and opposed in all of the La2–La3 pairs at 3.93 Å and in all of the La1–La2 pairs at 3.98 Å. DFT often gives a metal weak moments that the real one lacks, so this one's may not be real.", "No state is clearly lower than this one, of those found from eight collinear starts. The list's distances and energies, per La, are from rougher runs with fewer k-points, on the structure relaxed from parallel spins. With the full k-points, and relaxed only where that promised a gain, the best other state whose large spins aren't parallel, which has no moments, lies 1.2 meV per La higher. One rougher run, whose opposed spins are slight within the atomic spheres, ended 0.4 meV per La above parallel spins, and isn't counted among the other states."]}}